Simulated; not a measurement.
{"formula": "NaV2O4", "space_group": "P-1", "property": "relaxed structure and ground state", "method": {"name": "PBEsol", "program": "dft", "in_general": "The crystal is relaxed with density functional theory in a plane-wave PAW code, using PBEsol, a GGA functional, with spin. DFT starts from a learned potential's guess (PET-MAD or PET-OMat) where that lies near the starting structure, and from the starting structure too where the guess goes far. A few collinear magnetic orders are tried wherever a moment survives, and the relaxation keeps the starting symmetry unless such an order lowers it. All this is at 0 K, for perfectly ordered crystals, without zero-point energy, spin–orbit coupling, a Hubbard U or long-range dispersion forces."}, "notes": ["The crystal began in space group C2/c with 14 atoms in the primitive cell, and lost some of that symmetry."], "structure": {"cell": {"a": 4.861, "b": 5.59, "c": 6.572, "alpha": 65.08, "beta": 76.52, "gamma": 89.71}, "sites": [["Na", "2i", 0.2489, 0.3115, 0.4925], ["V", "2i", 0.2379, 0.3654, 0.9946], ["V", "2i", 0.2848, 0.8981, 0.0036], ["O", "2i", 0.0171, 0.0337, 0.182], ["O", "2i", 0.0273, 0.538, 0.1866], ["O", "2i", 0.4701, 0.7157, 0.8299], ["O", "2i", 0.486, 0.2468, 0.781]], "relaxed_in": "PBEsol", "starting_structure": "a measured one from the Crystallography Open Database", "before_relaxation": {"space_group": "C2/c", "cell": {"a": 11.841, "b": 5.71, "c": 4.971, "beta": 105.32}, "sites": [["Na", "4e", 0, 0.199, 0.25], ["V", "8f", 0.2487, 0.1334, 0.7698], ["O", "8f", 0.1478, 0.124, 0.0176], ["O", "8f", 0.1614, 0.372, 0.5318]]}}, "values": {"volume_Å3_per_atom": 11.19, "density_g_per_cm3": 4.01, "formation_energy_eV_per_atom": -2.319, "band_gap_eV": 0.19, "least_direct_gap_eV": 0.19, "magnetic_order": "antiferromagnetic", "net_spin_moment_μB_per_formula_unit": 0.0, "largest_atomic_spin_moment_μB": 0.61}, "measured": ["Measured at 293 K, in space group C2/c: a = 11.841 Å, b = 5.710 Å, c = 4.971 Å and β = 105.32° (Didier et al., Inorganic Chemistry, 2012; COD 4330682). The relaxed volume is 3.4% smaller. The relaxed crystal is less symmetric than the measured one: its cell's shape differs by strains of up to 2.1%, and its atoms are displaced by up to 0.12 Å."], "notes_on_the_results": {"notes": ["Relaxed NaV₂O₄: space group P-1, 14 atoms in the primitive cell, 11.19 Å³ per atom, 4.01 g/cm³", "Neighbours: Na has 6 O at 2.29 to 2.67 Å. V1 has 6 O at 1.88 to 2.00 Å and 1 V at 2.60 Å [VO₆ octahedron, angles 81 to 95°]. V2 has 6 O at 1.91 to 2.09 Å and 2 V at 2.37 and 2.60 Å [VO₆ octahedron, angles 79 to 105°]. O1 and O3 have 3 V at 1.89 to 2.06 Å and 1 Na at 2.29 to 2.30 Å. O2 has 3 V (1 at 1.88, 1 at 2.00 and 1 at 2.09 Å) and 2 Na at 2.38 and 2.67 Å. O4 has 3 V (1 at 1.91 and 2 at 1.96 Å) and 2 Na at 2.34 and 2.49 Å. The shortest Na–V distance is 3.17 Å and Na–Na 3.21 Å.", "Formation energy: −2.319 eV per atom, from bcc Na (space group Im-3m), bcc V (space group Im-3m) and O₂ molecules.", "Magnetism: antiferromagnetic, with no net moment. Spins are parallel out to 2.76 Å, and opposed in all of the V1–V1 pairs at 3.00 Å. The spins form alternating (1 1 −1) layers, 2.4 Å apart. The moments within atomic spheres, whose radii are about 0.4 of each atom's shortest bond and so grow with it, are V2 ±0.07, V1 ±0.61 μB.", "This is the lowest state found from 20 collinear starts. With each relaxed and with the full k-points, this state lies 150 meV per magnetic atom below parallel spins. The atoms that count as magnetic here are half of the V.", "Band gap (PBEsol): 0.19 eV, direct. That is in the zone of the magnetic cell, which is twice as large as the crystal's primitive cell and folds its bands."]}, "run_times": {"this_calculation": ["PBEsol single point, 13 runs (14 atoms): from 4 s (120 k-points, light settings) to 15 s (120 k-points, spin-polarised, light settings) on 4 vCPUs (AMD EPYC), summing to 2.1 min.", "PBEsol single point, 17 runs: from 4 s (14 atoms, 120 k-points, spin-polarised, light settings) to 17 s (28 atoms, 108 k-points, spin-polarised, light settings) on 16 vCPUs, summing to 2.7 min.", "PBEsol relaxation, 8 runs: from 12 s (14 atoms, 280 k-points, 9 steps) to 99 s (28 atoms, 120 k-points, spin-polarised, 16 steps) on 16 vCPUs, summing to 6.7 min.", "PBEsol single point with band energies, 2 runs (28 atoms, 120 k-points, spin-polarised): 11 s (bands at 15 k-points) and 47 s (bands at 198 k-points) on 16 vCPUs.", "Together these used 2.9 vCPU-hours."]}}